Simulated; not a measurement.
{"formula": "HoCr2Al20", "space_group": "Fd-3m", "property": "relaxed structure and formation energy", "method": {"name": "r²SCAN", "program": "our DFT code", "known_error": "On magnetic metals in our tests, it missed measured formation enthalpies by 0.08 eV per atom and volumes by 2% on average. Its competing phases and elements may have used one too. Put on one zero, their energies agreed within 0.13 meV per atom in nine of ten, but about one magnetic run in fifty ended in another state."}, "notes": ["A learned potential took the relaxation's first steps, and DFT finished it. No distortion of lower symmetry was looked for, except any that an order of spins or orbitals brings, so the crystal may be unstable against one.", "The hull is built from a list of measured and predicted phases of these elements, in the same method. Most of those were relaxed by a learned potential and then loosely by DFT, which in a few left the potential's cell as it was.", "The states at the Fermi level are averaged over about 0.1 eV.", "A label such as Al1 counts that element's sites, in the structure's order.", "Our list of phases has no other structure of this formula, so none was compared.", "Ho is calculated as trivalent, with its 4f electrons held in the core, so their moment and levels are left out. Its PAW file is pslibrary's, regenerated with an added f projector that was set by agreement with VASP.", "Holding 4f in the core leaves false steps in formation energy from one lanthanide to the next. The energy above the hull mostly cancels these steps. r²SCAN puts the magnetic metals Cr, Fe and Co too low in energy beside many of their compounds, so one that has been made can seem unstable, most of all where that element is among its competing phases. In our tests, the formation energies of CoSb, Co₂P, Zr₂Co, HfCo₂, FeGe, FeSi and Cr₃Si lay about 0.1 to 0.2 eV per atom above measured ones, but those of Pt's alloys with Cr or Fe (CrPt₃, FePt, FePt₃ and Fe₃Pt) lay about as far below. A frozen 4f shell overstates the lanthanides' contraction. In our r²SCAN tests against measured cells, insulators' volumes were typically 2% too large with Pr or Nd and 1 to 2% too small with Dy to Tm, against 0.5% too large with Y, La or Lu.", "r²SCAN can give a metal moments that are too large, or that the real one lacks, and can choose the wrong order."], "structure": {"origin_choice": 2, "cell": {"a": 14.336}, "sites": [["Ho", "8a", 0.125, 0.125, 0.125], ["Cr", "16d", 0.5, 0.5, 0.5], ["Al", "16c", 0, 0, 0], ["Al", "48f", 0.4883, 0.125, 0.125], ["Al", "96g", 0.0585, 0.0585, 0.3261]], "relaxed_in": "r²SCAN", "before_relaxation": {"source": "a calculated one from the Open Quantum Materials Database", "space_group": "Fd-3m", "origin_choice": 2, "cell": {"a": 14.415}, "sites": [["Ho", "8a", 0.125, 0.125, 0.125], ["Cr", "16d", 0.5, 0.5, 0.5], ["Al", "16c", 0, 0, 0], ["Al", "48f", 0.4878, 0.125, 0.125], ["Al", "96g", 0.0586, 0.0586, 0.3257]]}}, "values": {"formation_energy_eV_per_atom": -0.142, "energy_above_hull_meV_per_atom": 9, "band_gap_eV": 0.0, "states_at_fermi_level_per_eV_per_atom": 0.42, "unenhanced_sommerfeld_coefficient_mJ_per_K2_per_mol_of_atoms": 1.0, "density_g_per_cm3": 3.65, "volume_Å3_per_atom": 16.01, "magnetic_order_without_4f_moments": "ferromagnetic", "kind_of_order_is_decided_in_this_method": true, "net_moment_without_4f_moments_μB_per_formula_unit": 3.16, "dimensions_of_bonding": 3, "is_polar": false, "nearest_neighbours_Å": {"Cr–Al": 2.54, "Al–Al": 2.69, "Ho–Al": 3.1}, "neighbours": {"Ho": "16 Al (4 at 3.10 and 12 at 3.18 Å)", "Cr": "12 Al (6 at 2.54 and 6 at 2.76 Å) [icosahedron]", "Al1": "12 Al at 3.07 Å and 2 Ho at 3.10 Å", "Al2": "2 Cr at 2.54 Å and 10 Al (2 at 2.69, 4 at 2.77 and 4 at 2.80 Å)", "Al3": "10 Al at 2.69 to 3.07 Å, 1 Cr at 2.76 Å and 1 Ho at 3.18 Å"}, "lowest_mixture_of_other_formulas": [{"formula": "Al", "share_of_atoms": 0.478}, {"formula": "CrAl3", "space_group": "I4/mmm", "share_of_atoms": 0.348, "formation_energy_eV_per_atom": -0.201, "structure_is_from": "the Materials Project"}, {"formula": "HoAl3", "space_group": "R-3m", "share_of_atoms": 0.174, "formation_energy_eV_per_atom": -0.468, "structure_is_from": "the Materials Project"}], "energy_above_that_mixture_meV_per_atom": 9}, "notes_on_the_results": {"notes": ["The formation energy is relative to hcp Ho (taken without spin, though weak 5d moments would lower it by about 20 meV per atom), antiferromagnetic bcc Cr and fcc Al."]}, "run_times": {"relaxation_and_ground_state": ["The learned potential PET-OMat, first guess at the structure, which DFT may not use (46 atoms): 11 s on 4 vCPUs (AMD EPYC).", "Our DFT code, r²SCAN single point (46 atoms, 16 k-points, spin-polarised): 26 s on 4 vCPUs (AMD EPYC).", "Our DFT code, r²SCAN single point, 11 runs: from 7 s (46 atoms, 4×4×4 k-mesh, light settings) to 2.3 min (92 atoms, 64 k-points, spin-polarised) on 16 vCPUs, summing to 9.0 min.", "Our DFT code, r²SCAN relaxation, 3 runs (spin-polarised): from 26 s (46 atoms, 4×4×4 k-mesh, 5 steps) to 3.1 min (92 atoms, 64 k-points, 4 steps) on 16 vCPUs (AMD EPYC), summing to 4.7 min.", "Our DFT code, r²SCAN single point with band energies (46 atoms, 5×5×5 k-mesh, bands at 32 k-points, spin-polarised): 45 s on 16 vCPUs (AMD EPYC).", "Together these used 3.9 vCPU-hours."]}}